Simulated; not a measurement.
{"formula": "V4MoRu3", "space_group": "Pmmm", "property": "magnetocrystalline anisotropy and orbital moments", "method": {"name": "r²SCAN with spin–orbit coupling, in the projected form, by second variation, summed by tetrahedra", "program": "dft", "known_error": "On 20 ferromagnetic metals in our tests, given their measured structures and orders, it had the measured easy direction for 16 and the anisotropy constant within a factor of two for 10, but another order can reverse its sign. r²SCAN has no unique form for spins that can tilt. On 60 random magnets with small cells, in the DFT code but with smearing, older PAW data and coarser k-meshes, the spin–orbit part in its multicollinear form, which we trust less, differed from the projected form's by a median of 21%, and had the other sign for 6. In the projected form, second variation came within 10% of self-consistent runs for 56 of the 58 of those that had both."}, "notes": ["The anisotropy is for 0 K, and includes the dipolar energy. We haven't tested the orbital moments against measurements.", "An element's sites are numbered as they come in the structure."], "caution": "Some of these results are doubtful; see the notes after them.", "structure": {"cell": {"a": 3.007, "b": 4.25, "c": 8.503}, "sites": [["V", "1a", 0, 0, 0], ["V", "1c", 0, 0, 0.5], ["V", "2r", 0, 0.5, 0.2467], ["Mo", "1f", 0.5, 0.5, 0], ["Ru", "1h", 0.5, 0.5, 0.5], ["Ru", "2s", 0.5, 0, 0.2557]], "relaxed_in": "r²SCAN", "starting_structure": "a calculated one from the Alexandria database"}, "values": {"anisotropy_constant_MJ_per_m3": 0.0066, "anisotropy_energy_meV_per_magnetic_atom": 0.0011, "easy_axis": "b", "hard_axis": "c", "direction_is_clear_of_the_k_point_error": false, "spin_magnetisation_T": 0.15, "orbital_moments_μB": {"spins along b": {"V1": -0.008, "V2": -0.004, "V3": -0.007, "Ru1": 0.012, "Ru2": 0.01}, "spins along a": {"V1": -0.01, "V2": -0.003, "V3": -0.006, "Ru1": 0.01, "Ru2": 0.01}}}, "ground_state": {"method": "r²SCAN", "program": "dft", "energy_above_hull_meV_per_atom": 8, "magnetic_order": "ferromagnetic"}, "notes_on_the_results": {"notes": ["Spin–orbit coupling is added to the collinear state by second variation. In r²SCAN the spin moments within atomic spheres are V1 0.42, V2 0.66, V3 0.46, Mo −0.25, Ru1 −0.13, Ru2 −0.17 μB.", "The easiest direction comes out as b. Spins along a cost 0.0011 meV per magnetic atom more, and along c, the hardest, 0.0169. The barrier between the first two is K = 0.0066 MJ/m³, to within about 0.0304 from the k-points and how they are summed. K is too near its error, so which direction is easier isn't settled.", "In meV per magnetic atom, the energy along a less that along b is made of +0.0034 from spin–orbit coupling in second variation with smearing, −0.0023 from removing the smearing and +0.0000 from the dipolar fields between the atoms (without a sample's shape). Half the change in each element's spin–orbit energy is V +0.0026, Mo −0.0003, Ru +0.0013. That splits what two elements cause together equally between them, and would add up to the first part if second order were exact. The shares leave out what removing the smearing adds, so they are at best a rough guide to which element causes the anisotropy.", "Orbital moments are means over a site's atoms, projected on orthogonalised (Löwdin) atomic orbitals, in second variation, and positive where parallel to the atom's spin.", "The anisotropy field 2|K|/M would be 0.109 T and the hardness 0.60, but no field, magnetic hardness or energy product is given as a value, since K's sign isn't settled.", "The dipolar part is summed over the spin density of the run without spin–orbit coupling. It leaves out each atom's field on itself, taking an atom to be all the points that lie nearest to it.", "In its projected form, r²SCAN sees the spin density only along the direction that is being tested, so a tilt of the spins away from that direction has no exchange field.", "The finest k-mesh has 3,920 points. The directions' energies are summed on it by tetrahedra, which have no smearing but converge more slowly with the k-mesh. The density, the spin and orbital moments and the elements' shares have a Gaussian smearing of 0.1 eV. The PAW data and the cutoff, of 495 eV, are the defaults of the DFT code.", "The remaining notes are on the crystal's structure and ground state.", "DFT often gives a metal weak moments that the real one lacks, so this one's may not be real."]}, "run_times": {"this_property": ["r²SCAN single point (8 atoms, 490 k-points, spin-polarised): 33 s on 4 vCPUs (Intel Xeon).", "NumPy and SciPy, dipolar sum over the spin density: 4 s on 4 vCPUs (Intel Xeon).", "r²SCAN single point with force-theorem magnetic anisotropy, continued from the converged state (8 atoms, 490 k-points, 3,920-point k-mesh for the non-self-consistent bands, spin-polarised): 6.0 min on 4 vCPUs (Intel Xeon).", "Together these used 26 vCPU-minutes."]}}